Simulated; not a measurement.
{"property": "capture of carriers at a defect's level", "host": "silicon", "formula": "Si", "space_group": "Fd-3m", "defect": "Ga on a site of Si next to a vacancy of Si", "symbol": "Ga_Si–v_Si", "level": "(0/-1)", "series": ["Capture at the levels of Ga_Si–v_Si in silicon", "Capture at the (0/-1) level of Ga_Si in silicon, alone and with a neighbouring defect", "Capture at the (0/-1) level of v_Si in silicon, alone and with a neighbouring defect"], "method": "Every value is calculated by DFT, and not measured, in our plane-wave PAW DFT code. Each is under its method's name: the screened hybrid HSE06; DD-r²SCAN, which is r²SCAN with a share of 1/ε∞ = 0.089 of unscreened exact exchange; the middle-range hybrid HISS; or plain r²SCAN, whose gap is too narrow. The cell has 216 sites, on r²SCAN's lattice, with a shifted 2×2×2 k-mesh and smooth cutoffs centred on 300 eV (HSE06 and HISS) and 360 eV (DD-r²SCAN and r²SCAN). Each charge's start came from a search of many sites, shapes and spins in r²SCAN and HSE06, on an earlier build. HSE06 relaxed those starts. To find two states that a downhill path joins, one charge's structure is then given the other charge and relaxed. Each method relaxed both states at those spins, and followed each along the line through the minima, with closed shells kept unpolarised. Lower electronic states were searched for at both minima's structures, and not at the other points. The points take a looser SCF tolerance than the default, which moved a test's energy by under 0.2 meV. Where the carrier leaves its orbital on the defect, the difference of the two curves is extended as a straight line. Levels have Kumagai and Oba's correction (Phys. Rev. B 89, 195205), and count from that method's own band edges. Cross-sections follow Alkauskas, Yan and Van de Walle (Phys. Rev. B 90, 075202), on each method's anharmonic curves. All take HSE06's electron–phonon coupling with the bands within 26 meV of the edge, uncorrected for the cell's charge, and a point charge's Sommerfeld factor at HSE06's harmonic mean mass. That analysis is by our own code. There is no spin–orbit coupling, dispersion term, vibrational entropy or narrowing of the gap by vibrations.", "lab_check": {"result": "This kind missed most of the marks that were set before it was compared with measurements. Only its levels passed. The figures are HSE06's, mostly for Si, Ge and GaN, and no gate oxide or silicon nitride was checked.", "levels": "Passed in HSE06 and DD-r²SCAN, and missed in the other two. 55 of 57 were found, and missed by 0.13 eV on average (10% of the gap), and by up to 0.67. DD-r²SCAN's missed by 0.13, HISS's by 0.18 and r²SCAN's by 0.28. Differences within a host missed by 0.14 eV, which is 90% of their mean size, though those over 0.2 eV had the right sign in 93% of pairs. The only three in oxides (Ga₂O₃ and ZnO) were all about 0.4 eV too shallow (34 to 71% of their depth). HSE06's gaps of GaN and AlN are 8% too narrow, and the other hybrids' 5 to 16% too wide. Oxides' gaps may be further off.", "relaxation_energies": "Missed. 20 were too large by 0.17 eV on average (53% of the measured mean), as an offset and not a factor, and the other hybrids' were larger still. In GaN about 0.07 eV of that comes from how the measured ones are defined. Changes within a host were good to 28%, and those over 0.1 eV had the right sign in 96% of pairs. Ten phonon energies were 37% too low, largely as they leave out the ions beyond the cell.", "light": "Missed. All 16 energies were too low, by 0.45 eV on average (17%; DD-r²SCAN's missed by 12% and HISS's by 11%) and by up to 1.3 in ZnO, though changes over 0.2 eV within a host all had the right sign. Ten widths in GaN were within 11% on average, but their order was unreliable.", "cross_sections": "Missed badly. 30 of 44 got a value. The 16 that release under three times their relaxation energy were off by a median factor of 10, and by up to 10⁵. The other 14 were off by a median factor of about 6,000, and by up to 10¹⁰ or more, nearly all too low, as were all 7 at attractive centres.", "barriers": "Missed. The cross-sections' own had a value for only 11, which missed by 0.02 eV on average, or as much as their size. Of the 16 classical barriers on the curves, 8 were under 0.1 eV, and the rest were 0.12 to 2.3 eV. So a high barrier or a small cross-section here doesn't show that the real capture is slow."}, "known_error": "A random sample, of 69 levels of 25 defects, was repeated in HSE06 in a cell about twice as large, at one k-point. In gaps over 2 eV the levels moved by 0.3% of the gap on average, the relaxation energies by 1.5% of their mean and the barriers by 5% of theirs. In narrower gaps those were 1.3%, 7% and 27%, the last mostly in a few cases. Cross-sections typically moved under twofold, but at worst by over 10⁵ (in Ge). By the later, fuller set of those repeats, about one in nine distances between the minima, and one in seven Huang–Rhys factors, moved by 10% or more. Searching 26 crossings in all coordinates changed their barriers by about 20% of their mean, and lowered 5 by over 0.1 eV. In a small cell, VASP's HSE06 repeated 172 sums of the two relaxation energies to 0.3% of their mean in the wider gaps, and to 0.5% in the narrower. In one more it ended in another electronic state, and was 55% higher. A barrier that rests on an extended curve is rough. Searching 61 defects again, with three times the random moves, found a lower state at 7 of their 183 stable charges (4%).", "definitions": "Q is the mass-weighted distance along the straight line from the higher charge's minimum (x = 0) to the lower's (x = 1). A charge's relaxation energy is its energy at the other's structure above its own minimum. Its phonon energy is from the cell's curvature along Q about that minimum, and its Huang–Rhys factor counts the phonons in its relaxation. A barrier on the curves is the least classical energy at which the two states meet, with the carrier at its band's edge. Tunnelling or a crossing off the line can make a real activation energy far lower, and a repulsive centre's field adds to it. Marcus's is (released − λ)²/4λ, for the mean relaxation energy λ, where the two are within twofold. A capture is inverted if it releases more than the final charge's relaxation energy. Light's energies are vertical ones, between the level and that band's edge. They're given where they lie in the gap and both charges keep the carrier on the defect, and don't show that it glows. A width is at half height, for a Gaussian. It takes one vibration along the line for all those in the cell, and so is narrower than they would give wherever soft and stiff ones both take part. A cross-section is for direct capture by many phonons alone, into one final structure, and is the coefficient over √(3kT/m), with the density-of-states mass. It leaves out capture through excited or hydrogen-like states, other vibrations, Auger capture and light, so a real one can be far larger. The carrier is taken to be in its band, though many oxides trap holes by themselves. A host's atom between the sites, with an empty site beside it, has sometimes just swung aside by about 1 Å, with its bonds whole. A small v is a vacancy.", "notes_with_values_in_HSE06_unless_they_name_another_method": ["Some of these results are doubtful; see the notes after them."], "band_gap_eV": {"HSE06": 1.14, "DD-r²SCAN": 1.15, "HISS": 1.42, "r²SCAN": 0.77}, "level_above_valence_band_eV": {"HSE06": 0.65, "DD-r²SCAN": 0.61, "HISS": 0.8, "r²SCAN": 0.45}, "distance_between_the_minima_u½Å": {"HSE06": 3.27, "DD-r²SCAN": 2.83, "HISS": 3.18, "r²SCAN": 2.5}, "longest_move_of_an_atom_Å": {"HSE06": 0.22, "DD-r²SCAN": 0.21, "HISS": 0.23, "r²SCAN": 0.19}, "states": [{"charge": 0, "net_spin_μB": 1, "structure_in_HSE06": "One Ga lies on a 4-fold site of Si, with 3 Si at 2.37 to 2.38 Å. A 4-fold site of Si is empty, 2.60 Å from the Ga.", "relaxation_energy_eV": {"HSE06": 0.16, "DD-r²SCAN": 0.14, "HISS": 0.12, "r²SCAN": 0.08}, "phonon_energy_meV": {"HSE06": 11, "DD-r²SCAN": 12, "HISS": 12, "r²SCAN": 12}, "Huang_Rhys_factor": {"HSE06": 14.0, "DD-r²SCAN": 11.0, "HISS": 9.8, "r²SCAN": 7.0}}, {"charge": -1, "net_spin_μB": 2, "structure_in_HSE06": "One Ga lies on a 4-fold site of Si, with 3 Si at 2.39 Å. A 4-fold site of Si is empty, 2.43 Å from the Ga.", "relaxation_energy_eV": {"HSE06": 0.22, "DD-r²SCAN": 0.18, "HISS": 0.24, "r²SCAN": 0.14}, "phonon_energy_meV": {"HSE06": 14, "DD-r²SCAN": 15, "HISS": 15, "r²SCAN": 14}, "Huang_Rhys_factor": {"HSE06": 16.0, "DD-r²SCAN": 12.0, "HISS": 16.0, "r²SCAN": 9.8}}], "electron_capture": {"reaction": "Ga_Si–v_Si(0) + e⁻ → Ga_Si–v_Si(-1)", "centre": "neutral", "energy_released_eV": {"HSE06": 0.49, "DD-r²SCAN": 0.54, "HISS": 0.61, "r²SCAN": 0.33}, "barrier_rests_on_an_extended_curve_in": "DD-r²SCAN", "barrier_on_the_curves_eV": {"HSE06": 0.07, "DD-r²SCAN": 0.16, "HISS": 0.13, "r²SCAN": 0.05}, "Marcus's_barrier_eV": {"HSE06": 0.12, "DD-r²SCAN": 0.22, "r²SCAN": 0.1}, "emitted_light_eV": {"HSE06": 0.27, "DD-r²SCAN": 0.36, "HISS": 0.37, "r²SCAN": 0.18}, "its_width_at_0_K_eV": {"HSE06": 0.13, "DD-r²SCAN": 0.12, "HISS": 0.14, "r²SCAN": 0.11}, "absorbed_light_that_frees_the_carrier_eV": {"HSE06": 0.64, "DD-r²SCAN": 0.68, "HISS": 0.73, "r²SCAN": 0.41}, "direct_multiphonon_cross_section_at_300_K_cm²": {"HSE06": 3.6e-16, "DD-r²SCAN": 1.8e-17, "HISS": 5.3e-17, "r²SCAN": 5.5e-16}, "its_range_among_the_hybrids_in_decades": 1.3, "in_HSE06": {"coupling_eV_per_u½Å": 0.0052, "coupling_taken_at": "Ga_Si–v_Si(-1)", "Sommerfeld_factor_at_300_K": 1.0, "coefficient_at_300_K_cm³_per_s": 7.4e-09, "cross_section_cm²": {"150 K": 7.8e-17, "450 K": 5.7e-16}, "its_activation_energy_near_300_K_eV": 0.04}}, "hole_capture": {"reaction": "Ga_Si–v_Si(-1) + h⁺ → Ga_Si–v_Si(0)", "centre": "attractive", "energy_released_eV": {"HSE06": 0.65, "DD-r²SCAN": 0.61, "HISS": 0.8, "r²SCAN": 0.45}, "barrier_rests_on_an_extended_curve_in": "HSE06, DD-r²SCAN and r²SCAN", "barrier_on_the_curves_eV": {"HSE06": 0.74, "DD-r²SCAN": 0.69, "HISS": "not found, as too few points count", "r²SCAN": "0.3 to 0.5, by where the extension begins"}, "Marcus's_barrier_eV": {"HSE06": 0.28, "DD-r²SCAN": 0.32, "r²SCAN": 0.25}, "emitted_light_eV": {"HSE06": 0.49, "DD-r²SCAN": 0.47, "HISS": 0.68, "r²SCAN": 0.36}, "its_width_at_0_K_eV": {"HSE06": 0.09, "DD-r²SCAN": 0.09, "HISS": 0.06}, "absorbed_light_that_frees_the_carrier_eV": {"HSE06": 0.87, "DD-r²SCAN": 0.79, "HISS": 1.05, "r²SCAN": 0.59}, "doubts_on_the_cross_section": "In HSE06 the capture releases over three times its relaxation energy, where one vibration gives far too little, and other routes usually take over. An attractive centre often captures much faster through its hydrogen-like states.", "direct_multiphonon_cross_section_at_300_K_cm²": {"HSE06": 6.2e-22, "DD-r²SCAN": 2.3e-21}, "its_range_among_the_hybrids_in_decades": 0.6, "in_HSE06": {"coupling_eV_per_u½Å": 0.014, "coupling_taken_at": "Ga_Si–v_Si(0)", "Sommerfeld_factor_at_300_K": 6.9, "coefficient_at_300_K_cm³_per_s": 9.6e-15, "cross_section_cm²": {"150 K": "under 1e-24", "450 K": 7e-20}, "its_activation_energy_near_300_K_eV": 0.32}}, "agreement_between_methods": {"the_level_lies": {"in the gap's upper half": "HSE06, DD-r²SCAN, HISS and r²SCAN"}, "the_lower_barrier_on_the_curves_is": {"the electron's": "HSE06 and DD-r²SCAN"}, "the_electron's_capture_is": {"inverted": "HSE06, DD-r²SCAN, HISS and r²SCAN"}, "the_hole's_capture_is": {"inverted": "HSE06, DD-r²SCAN, HISS and r²SCAN"}, "range_of_λ_among_the_hybrids_as_percent_of_its_mean": 16}, "atoms_in_HSE06": {"orbital_that_takes_the_carrier": "By Löwdin's projections at x = 0.5 and one k-point, which can make like atoms differ, it has 27% on Si1 (mostly p) and 27% on Si2 (mostly p), and 14% on the half of the atoms that is furthest from the defect.", "bonds_and_near_distances_that_change_most_Å_from_0_to_-1": ["Si2–Si1 3.161 → 3.567", "Si6–Ga1 4.066 → 3.748", "Si2–Si6 3.72 → 3.57", "Si6–Si1 3.721 → 3.571", "Si8–Si1 2.456 → 2.366", "Si2–Si7 2.456 → 2.366", "Si8–Si9 2.417 → 2.365", "Si7–Si10 2.417 → 2.365", "Si9–Si12 2.393 → 2.363", "Si10–Si11 2.393 → 2.363"], "shortest_distances_between_a_vacancy's_neighbours_Å": ["Si–Si 3.16 → 3.57 (3.85 in the perfect crystal)", "Si–Si 3.72 → 3.57 (3.85 in the perfect crystal)", "Si–Si 3.72 → 3.57 (3.85 in the perfect crystal)", "Si–Ga 3.86 → 3.74 (3.85 in the perfect crystal)", "Si–Ga 3.86 → 3.75 (3.85 in the perfect crystal)", "Si–Ga 4.07 → 3.75 (3.85 in the perfect crystal)"], "columns": "atom | place at x = 0, in Å from the defect's middle | move to x = 1, in Å | moments at x = 0 and 1, in μB", "nearest_atoms": ["Ga1 | 0.75 -0.75 0.75 | -0.09 0.10 -0.10 | 0.01 0.01", "Si1 | -2.09 -0.39 -1.85 | 0.10 -0.14 -0.15 | 0.05 0.35", "Si2 | -2.09 1.85 0.39 | 0.10 0.15 0.14 | 0.05 0.35", "Si3 | -0.84 -2.00 2.00 | 0.00 0.03 -0.03 | 0.00 0.01", "Si4 | 2.01 0.83 1.99 | -0.04 0.01 -0.02 | 0.00 0.01", "Si5 | 2.01 -1.99 -0.83 | -0.04 0.02 -0.01 | 0.00 0.01", "Si6 | 0.65 2.12 -2.12 | -0.12 -0.12 0.12 | 0.45 0.35", "Si7 | -0.76 3.33 1.83 | -0.01 0.12 0.11 | 0.00 0.05", "Si8 | -0.76 -1.83 -3.33 | -0.01 -0.11 -0.12 | 0.00 0.05", "Si9 | -2.10 -3.25 -4.75 | -0.01 -0.07 -0.07 | 0.00 0.03", "Si10 | -2.10 4.75 3.25 | -0.01 0.07 0.07 | 0.00 0.03", "Si11 | -0.75 6.15 4.65 | 0.00 0.04 0.04 | 0.00 0.01", "Si12 | -0.75 -4.65 -6.15 | 0.00 -0.04 -0.04 | 0.00 0.01"]}, "curves_in_HSE06": {"columns": "x | Q in u½Å | the cell's energy in eV above its own minimum, of Ga_Si–v_Si(0) | of Ga_Si–v_Si(-1). Brackets mark a point that the curve leaves out, as one charge's electrons are changing their state there or before it, and a dash one that wasn't obtained.", "points": ["-2.67 | -8.75 | 2.716 | –", "-2.22 | -7.28 | 1.501 | –", "-1.69 | -5.54 | 0.698 | (1.449)", "-0.94 | -3.07 | 0.171 | 0.778", "0.00 | 0.00 | 0.000 | 0.220", "0.25 | 0.82 | 0.010 | 0.127", "0.50 | 1.64 | 0.041 | 0.058", "0.75 | 2.46 | 0.090 | 0.015", "1.00 | 3.27 | 0.158 | 0.000", "1.77 | 5.78 | (0.258) | 0.160", "2.46 | 8.06 | – | 0.621", "3.15 | 10.31 | – | 1.413", "3.86 | 12.64 | – | 2.619"]}, "host_crystal": {"primitive_cell_Å": ["0.0000 2.7221 -2.7221", "-2.7221 -2.7221 0.0000", "0.0000 2.7221 2.7221"], "supercell_matrix": [[-3, -6, -3], [-3, 0, 3], [-3, 0, -3]], "nearest_image_Å": 16.3, "means_over_directions_in_HSE06": {"optical_permittivity": 11.22, "static_permittivity": 11.2}, "masses_of_one_band_and_valley_in_HSE06": {"electron": {"density_of_states": 0.32, "harmonic_mean": 0.26}, "hole": {"density_of_states": 0.57, "harmonic_mean": 0.22}}}, "notes_on_the_results": {"notes_with_values_in_HSE06_unless_they_name_another_method": ["Ga_Si–v_Si(-1) has parallel spins that are shared among several atoms, which a hybrid's single determinant may favour too much.", "In r²SCAN the carrier changes its orbital on the defect between the minima. The curves keep to one orbital, so barriers beyond that change are less sure."]}, "run_times": ["HSE06 relaxation and search for lower electronic states in our DFT code, 3 runs (215 atoms): 31 to 45 s each on one H200.", "HSE06 in our DFT code: both charges' relaxations, the points of both curves, and the searches for lower electronic states (215 atoms): 307 s on one H200.", "HSE06 relaxation of the perfect supercell, and band edges in the primitive cell, in our DFT code (216 atoms): 23 s on one H200.", "HSE06 electron–phonon couplings with the band edges in our DFT code (215 atoms): 247 s on one H200.", "DD-r²SCAN in our DFT code: both charges' relaxations, the points of both curves, and the searches for lower electronic states (215 atoms): 518 s on one H200.", "DD-r²SCAN relaxation of the perfect supercell, and band edges in the primitive cell, in our DFT code (216 atoms): 19 s on one H200.", "HISS in our DFT code: both charges' relaxations, the points of both curves, and the searches for lower electronic states (215 atoms): 322 s on one H200.", "HISS relaxation of the perfect supercell, and band edges in the primitive cell, in our DFT code (216 atoms): 29 s on one H100.", "r²SCAN in our DFT code: both charges' relaxations, the points of both curves, and the searches for lower electronic states (215 atoms): 2,156 s on 32 vCPUs (AMD EPYC).", "r²SCAN relaxation of the perfect supercell, and band edges in the primitive cell, in our DFT code (216 atoms): 34 s on 32 vCPUs (AMD EPYC)."]}